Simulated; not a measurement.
{"formula": "Sc2GeAs", "space_group": "Cmcm", "property": "Bader charges", "method": {"name": "r²SCAN, with Bader's analysis of the density", "program": "our DFT code", "known_error": "In our tests on over 100 crystals, our DFT code's and VASP's mean charges of an element differed by 0.01 e in the median, and by about 0.3 e at most, in perchlorates, where our DFT code's match a calculation with all the electrons."}, "notes": ["Sites are numbered by element in the order of the structure's list, and are given only where an element's atoms differ by 0.05 e or more.", "A Bader charge is not an oxidation state: in a salt it's usually smaller, and in an alloy it also counts how the atoms share the space.", "Our own script averages the atoms' charges, and gives any maximum of the density on a bond between two like atoms of a non-metal or metalloid to those atoms.", "Electrons between the atoms, as in an electride, count as an atom's unless the density has a maximum there."], "structure": {"cell": {"a": 3.963, "b": 21.095, "c": 3.81}, "sites": [["Sc", "4c", 0, 0.0634, 0.25], ["Sc", "4c", 0, 0.315, 0.25], ["Ge", "4c", 0, 0.4555, 0.25], ["As", "4c", 0, 0.1874, 0.25]], "relaxed_in": "r²SCAN", "starting_structure": "a calculated one from the Alexandria database"}, "values": {"mean_charges_e": {"Sc": 1.58, "Ge": -1.39, "As": -1.77}, "charges_of_unlike_sites_e": {"Sc1": 1.51, "Sc2": 1.65}, "mean_basin_volumes_Å3": {"Sc": 11.5, "Ge": 26.3, "As": 30.4}}, "ground_state": {"method": "r²SCAN", "program": "our DFT code", "energy_above_hull_meV_per_atom": 12, "magnetic_order": "none"}, "run_times": {"this_property": ["Our DFT code, r²SCAN single point with Bader charges (8 atoms, 640 k-points): 34 s on 4 vCPUs (AMD EPYC)."]}}